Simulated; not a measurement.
{"formula": "NdAlH6", "space_group": "R-3m", "property": "infrared spectrum", "method": {"name": "r²SCAN, from the harmonic vibrations at Γ and the Born charges", "program": "our DFT code", "known_error": "In our tests of r²SCAN on 200 measured infrared and Raman lines of 41 crystals, half of the frequencies were within 1.6% and nine in ten within 7%, soft ones worst, but no intensity was compared with a measurement; none of those tests used our PAW files with 4f in the core."}, "notes": ["By symmetry, the optical modes are 2A1g + 3Eg, seen in Raman spectra alone; 3A2u + 4Eu, seen in infrared spectra alone; and A1u + A2g, seen in neither.", "Only a few kinds of bond are examined in naming a mode's motion, so it may also stretch others.", "The lines are at their harmonic, transverse frequencies, and a negative one is imaginary. Stability away from Γ wasn't calculated. Intensities are areas, averaged over directions and for a mole of the formula as it's written. A relative one has the largest as 100, and is null where symmetry forbids the line. Brackets give the direction of the field that is absorbed. Only the main shares of the kinetic energy are given.", "The remaining notes are on the crystal's structure and ground state.", "Nd is calculated as trivalent, with its 4f electrons held in the core, so their moment and levels are left out. Its PAW file is pslibrary's, regenerated with an added f projector that was set by agreement with VASP.", "The gap in r²SCAN is usually too narrow, but the 4f levels that are left out, above all Pr's and Tb's, can really lie inside a wide gap, and make the real one narrower still."], "caution": "Some of these results are doubtful; see the notes after them.", "values": {"infrared_active_lines": 7, "strongest_line_cm-1": null, "as_calculated_for_the_unstable_structure": {"strongest_line_cm-1": 670, "its_intensity_km_per_mol": 7438, "total_intensity_km_per_mol": 24946, "highest_polar_longitudinal_frequency_cm-1": 1590, "lines": [{"frequency_cm-1": -143, "symmetry": "A2g", "relative_intensity": null, "raman_active": false, "kinetic_energy": "H 100%", "motion": "turns AlH₆ groups"}, {"frequency_cm-1": 179, "symmetry": "Eu (⊥ c)", "relative_intensity": 10, "raman_active": false, "kinetic_energy": "Al 71%, Nd 19%", "motion": "shifts AlH₆ groups"}, {"frequency_cm-1": 283, "symmetry": "A2u (∥ c)", "relative_intensity": 10, "raman_active": false, "kinetic_energy": "Al 65%, Nd 19%, H 17%", "motion": "shifts AlH₆ groups"}, {"frequency_cm-1": 670, "symmetry": "Eu (⊥ c)", "relative_intensity": 100, "raman_active": false, "kinetic_energy": "H 89%", "motion": "bends AlH₆ groups"}, {"frequency_cm-1": 761, "symmetry": "A2u (∥ c)", "relative_intensity": 96, "raman_active": false, "kinetic_energy": "H 81%, Al 19%", "motion": "bends AlH₆ groups"}, {"frequency_cm-1": 796, "symmetry": "A1u", "relative_intensity": null, "raman_active": false, "kinetic_energy": "H 100%", "motion": "bends AlH₆ groups"}, {"frequency_cm-1": 798, "symmetry": "Eg", "relative_intensity": null, "raman_active": true, "kinetic_energy": "H 100%", "motion": "turns AlH₆ groups"}, {"frequency_cm-1": 885, "symmetry": "Eu (⊥ c)", "relative_intensity": 25, "raman_active": false, "kinetic_energy": "H 100%", "motion": "bends AlH₆ groups"}, {"frequency_cm-1": 1009, "symmetry": "Eg", "relative_intensity": null, "raman_active": true, "kinetic_energy": "H 100%", "motion": "bends AlH₆ groups"}, {"frequency_cm-1": 1122, "symmetry": "A1g", "relative_intensity": null, "raman_active": true, "kinetic_energy": "H 100%", "motion": "bends AlH₆ groups"}, {"frequency_cm-1": 1419, "symmetry": "Eu (⊥ c)", "relative_intensity": 86, "raman_active": false, "kinetic_energy": "H 98%", "motion": "stretches Al–H antisymmetrically"}, {"frequency_cm-1": 1489, "symmetry": "Eg", "relative_intensity": null, "raman_active": true, "kinetic_energy": "H 100%", "motion": "stretches Al–H antisymmetrically"}, {"frequency_cm-1": 1544, "symmetry": "A2u (∥ c)", "relative_intensity": 8, "raman_active": false, "kinetic_energy": "H 98%", "motion": "stretches Al–H antisymmetrically"}, {"frequency_cm-1": 1722, "symmetry": "A1g", "relative_intensity": null, "raman_active": true, "kinetic_energy": "H 100%", "motion": "stretches Al–H symmetrically"}]}}, "structure": {"cell": {"a": 6.426, "c": 6.185}, "sites": [["Nd", "3a", 0, 0, 0], ["Al", "3b", 0, 0, 0.5], ["H", "18h", 0.1192, 0.8808, 0.6762]], "relaxed_in": "r²SCAN", "starting_structure": "a calculated one from the Materials Project"}, "ground_state": {"method": "r²SCAN", "program": "our DFT code", "energy_above_hull_meV_per_atom": 0, "magnetic_order_without_4f_moments": "none"}, "notes_on_the_results": {"notes": ["The second strongest line, at 761 cm⁻¹, is 96% as strong as the strongest, so a small error could make them change places. No line or strength counts as a value, since the structure is unstable.", "The Born charges, as means over directions and each element's atoms, are 4.21 for Nd, 2.44 for Al and −1.11 for H. A line's dipole needn't follow from the mean Born charges, since their principal values run from −1.54 to −0.62 for H.", "An imaginary frequency means that in r²SCAN the crystal would distort along that vibration. Moving the atoms along the vibration at 143i cm⁻¹ would lower the space group to R-3."]}, "run_times": {"this_property": ["Our DFT code, r²SCAN DFPT Γ-point phonons, permittivity and Born charges with their ground state (8 atoms, 128 k-points, 128-point k-mesh for the field's response in a reduced basis, 768-point k-mesh for the sum of the electric susceptibility): 56 s on 4 vCPUs (AMD EPYC)."]}}